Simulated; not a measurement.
{"series": "Ions by the loss of Cl from MCl(CO)2, in the gas", "what_changes": "the central atom, M", "about": "These values are gathered from the members' own records, and the series may have further members that aren't given here. A pair of members is compared in the methods that have both. The methods disagree on it if two put it in opposite orders, each by more than any stated margin, and it's otherwise too close to tell if one is within that margin. Signs are counted likewise. A percentage is null where the mean size is within the margin. Agreement between methods doesn't show that they're right.", "quantities": [{"quantity": "the threshold at 0 K of dissociative attachment, with the electron on what is lost, in eV", "methods_and_checks": ["A threshold is the least energy that an electron has to bring for the parts at rest, with no barrier or resonance calculated, and a negative one means that the step gives out energy. Single points in PySCF, in a triple-zeta basis with diffuse functions (quadruple zeta for CCSD(T)), on ωB97X-D3(BJ) structures, with a shared spin–orbit shift and, unless the value is vertical, zero-point energy. A member may never have been made. Each ion has the lowest form that any start reached. Other isomers weren't searched for, and may lie lower. Thresholds of attachment aren't checked against measurements."], "members": [{"member": "e⁻ + MoCl(CO)2 → Mo(CO)2 + Cl⁻", "note": "The methods disagree on the spin of MoCl(CO)2: the doublet is lower in B2GP-PLYP-D3(BJ), by up to 0.02 eV. The relaxed MoCl(CO)2 is taken as the quartet in every method. The singlet of Mo(CO)2 lies too close to its triplet to be sure of its spin.", "ωB97M-V": 0.88, "PBE0-D3(BJ)": 0.79, "r²SCAN-D4": 0.74, "B2GP-PLYP-D3(BJ)": 0.66, "CCSD(T)": 0.78}, {"member": "e⁻ + MnCl(CO)2 → Mn(CO)2 + Cl⁻", "note": "In the reference determinant of B2GP-PLYP-D3(BJ), MnCl(CO)2 is a mixture of spins (⟨S²⟩ is 6.59, against 6.00 for a pure quintet), which makes B2GP-PLYP-D3(BJ) less sure. In the reference determinant of CCSD(T), Mn(CO)2 is a mixture of spins (⟨S²⟩ is 4.17, against 3.75 for a pure quartet), which makes CCSD(T) and B2GP-PLYP-D3(BJ) less sure.", "ωB97M-V": 0.93, "PBE0-D3(BJ)": 0.6, "r²SCAN-D4": 0.23, "B2GP-PLYP-D3(BJ)": 0.36, "CCSD(T)": 0.75}, {"member": "e⁻ + FeCl(CO)2 → Fe(CO)2 + Cl⁻", "note": "The methods disagree on the spin of FeCl(CO)2: the doublet is lower in r²SCAN-D4 and B2GP-PLYP-D3(BJ), by up to 0.22 eV. The relaxed FeCl(CO)2 is taken as the quartet in every method. The double hybrid lies 0.76 eV outside the other functionals' range for this value. Either side may be wrong, as where one determinant describes a species badly. Its own record has more doubts.", "ωB97M-V": 0.7, "PBE0-D3(BJ)": 0.71, "r²SCAN-D4": 0.8, "B2GP-PLYP-D3(BJ)": -0.07, "CCSD(T)": 0.47}, {"member": "e⁻ + CoCl(CO)2 → Co(CO)2 + Cl⁻", "note": "The double hybrid lies 0.87 eV outside the other functionals' range for this value. Either side may be wrong, as where one determinant describes a species badly. In the reference determinant of B2GP-PLYP-D3(BJ), Co(CO)2 is a mixture of spins (⟨S²⟩ is 0.92, against 0.75 for a pure doublet), which makes B2GP-PLYP-D3(BJ) less sure.", "ωB97M-V": 0.37, "PBE0-D3(BJ)": 0.39, "r²SCAN-D4": 0.33, "B2GP-PLYP-D3(BJ)": -0.54, "CCSD(T)": 0.14}, {"member": "e⁻ + RhCl(CO)2 → Rh(CO)2 + Cl⁻", "ωB97M-V": 0.09, "PBE0-D3(BJ)": 0.16, "r²SCAN-D4": 0.25, "B2GP-PLYP-D3(BJ)": 0.14, "CCSD(T)": 0.22}, {"member": "e⁻ + IrCl(CO)2 → Ir(CO)2 + Cl⁻", "ωB97M-V": 0.19, "PBE0-D3(BJ)": 0.48, "r²SCAN-D4": 0.61, "B2GP-PLYP-D3(BJ)": 0.47, "CCSD(T)": 0.41}, {"member": "e⁻ + PtCl(CO)2 → Pt(CO)2 + Cl⁻", "ωB97M-V": -1.45, "PBE0-D3(BJ)": -1.36, "r²SCAN-D4": -1.26, "B2GP-PLYP-D3(BJ)": -1.59, "CCSD(T)": -1.57}], "agreement": {"margin": 0.05, "all methods": {"on_each_member's_sign": {"agree": 5, "disagree": 2}, "on_each_pair's_order": {"agree": 11, "disagree": 8, "too_close_to_tell": 2}}, "PBE0-D3(BJ) against ωB97M-V": {"on_each_member's_sign": {"agree": 7, "disagree": 0}, "on_each_pair's_order": {"agree": 18, "disagree": 2, "too_close_to_tell": 1}, "mean_difference": 0.00857, "mean_absolute_difference_as_percent_of_the_mean_size": 19.5, "mean_absolute_difference_in_changes_between_members_as_percent_of_their_mean_size": 24.7}, "r²SCAN-D4 against ωB97M-V": {"on_each_member's_sign": {"agree": 7, "disagree": 0}, "on_each_pair's_order": {"agree": 14, "disagree": 5, "too_close_to_tell": 2}, "mean_difference": -0.00143, "mean_absolute_difference_as_percent_of_the_mean_size": 38.0, "mean_absolute_difference_in_changes_between_members_as_percent_of_their_mean_size": 45.7}, "B2GP-PLYP-D3(BJ) against ωB97M-V": {"on_each_member's_sign": {"agree": 5, "disagree": 2}, "on_each_pair's_order": {"agree": 15, "disagree": 5, "too_close_to_tell": 1}, "mean_difference": -0.326, "mean_absolute_difference_as_percent_of_the_mean_size": 63.8, "mean_absolute_difference_in_changes_between_members_as_percent_of_their_mean_size": 61.1}, "CCSD(T) against ωB97M-V": {"on_each_member's_sign": {"agree": 7, "disagree": 0}, "on_each_pair's_order": {"agree": 18, "disagree": 2, "too_close_to_tell": 1}, "mean_difference": -0.0729, "mean_absolute_difference_as_percent_of_the_mean_size": 26.2, "mean_absolute_difference_in_changes_between_members_as_percent_of_their_mean_size": 23.3}}}, {"quantity": "the threshold at 0 K of dissociative ionisation, in eV", "methods_and_checks": ["A threshold is the least energy that an electron has to bring for the parts at rest, with no barrier or resonance calculated, and a negative one means that the step gives out energy. Single points in PySCF, in a triple-zeta basis with diffuse functions (quadruple zeta for CCSD(T)), on ωB97X-D3(BJ) structures, with a shared spin–orbit shift and, unless the value is vertical, zero-point energy. A member may never have been made. Each ion has the lowest form that any start reached. Other isomers weren't searched for, and may lie lower. The check that follows covers only the members that are marked as within it. On 16 measured thresholds of dissociative ionisation (of halomethanes, three hydrides and three carbonyls), ωB97M-V is off by a mean of 0.25 eV (2.1%), which passes the limit of 3% that was set beforehand, as do its trends."], "members": [{"member": "e⁻ + MoCl(CO)2 → Mo(CO)2⁺ + Cl + 2 e⁻", "note": "The methods disagree on the spin of MoCl(CO)2: the doublet is lower in B2GP-PLYP-D3(BJ), by up to 0.02 eV. The relaxed MoCl(CO)2 is taken as the quartet in every method. CCSD(T) is unsure, since its triples move it by 0.63 eV for this value.", "ωB97M-V": 11.09, "PBE0-D3(BJ)": 11.38, "r²SCAN-D4": 11.64, "B2GP-PLYP-D3(BJ)": 11.29, "CCSD(T)": 11.11}, {"member": "e⁻ + MnCl(CO)2 → Mn(CO)2⁺ + Cl + 2 e⁻", "note": "In the reference determinant of B2GP-PLYP-D3(BJ), MnCl(CO)2 is a mixture of spins (⟨S²⟩ is 6.59, against 6.00 for a pure quintet), which makes B2GP-PLYP-D3(BJ) less sure.", "ωB97M-V": 10.67, "PBE0-D3(BJ)": 10.77, "r²SCAN-D4": 11.01, "B2GP-PLYP-D3(BJ)": 10.37, "CCSD(T)": 10.8}, {"member": "e⁻ + FeCl(CO)2 → Fe(CO)2⁺ + Cl + 2 e⁻", "note": "The methods disagree on the spin of FeCl(CO)2: the doublet is lower in r²SCAN-D4 and B2GP-PLYP-D3(BJ), by up to 0.22 eV. The relaxed FeCl(CO)2 is taken as the quartet in every method. In the reference determinant of B2GP-PLYP-D3(BJ), FeCl(CO)2 is a mixture of spins (⟨S²⟩ is 4.12, against 3.75 for a pure quartet), which makes B2GP-PLYP-D3(BJ) less sure.", "ωB97M-V": 10.56, "PBE0-D3(BJ)": 10.64, "r²SCAN-D4": 11.01, "B2GP-PLYP-D3(BJ)": 10.27, "CCSD(T)": 10.64}, {"member": "e⁻ + CoCl(CO)2 → Co(CO)2⁺ + Cl + 2 e⁻", "ωB97M-V": 10.61, "PBE0-D3(BJ)": 10.77, "r²SCAN-D4": 11.24, "B2GP-PLYP-D3(BJ)": 10.71, "CCSD(T)": 10.81}, {"member": "e⁻ + RhCl(CO)2 → Rh(CO)2⁺ + Cl + 2 e⁻", "note": "The methods disagree on the spin of Rh(CO)2⁺: the triplet is lower in ωB97M-V, by up to 0.08 eV. The relaxed Rh(CO)2⁺ is taken as the singlet in every method.", "ωB97M-V": 11.33, "PBE0-D3(BJ)": 11.53, "r²SCAN-D4": 11.83, "B2GP-PLYP-D3(BJ)": 11.62, "CCSD(T)": 11.52}, {"member": "e⁻ + IrCl(CO)2 → Ir(CO)2⁺ + Cl + 2 e⁻", "note": "The triplet of Ir(CO)2⁺ lies too close to its singlet to be sure of its spin.", "ωB97M-V": 12.26, "PBE0-D3(BJ)": 12.45, "r²SCAN-D4": 12.69, "B2GP-PLYP-D3(BJ)": 12.51, "CCSD(T)": 12.37}, {"member": "e⁻ + PtCl(CO)2 → Pt(CO)2⁺ + Cl + 2 e⁻", "ωB97M-V": 10.85, "PBE0-D3(BJ)": 11.17, "r²SCAN-D4": 11.61, "B2GP-PLYP-D3(BJ)": 11.1, "CCSD(T)": 11.03}], "agreement": {"margin": 0.05, "all methods": {"on_each_member's_sign": {"agree": 7, "disagree": 0}, "on_each_pair's_order": {"agree": 17, "disagree": 1, "too_close_to_tell": 3}}, "PBE0-D3(BJ) against ωB97M-V": {"on_each_member's_sign": {"agree": 7, "disagree": 0}, "on_each_pair's_order": {"agree": 19, "disagree": 0, "too_close_to_tell": 2}, "mean_difference": 0.191, "mean_absolute_difference_as_percent_of_the_mean_size": 1.7, "mean_absolute_difference_in_changes_between_members_as_percent_of_their_mean_size": 16.4}, "r²SCAN-D4 against ωB97M-V": {"on_each_member's_sign": {"agree": 7, "disagree": 0}, "on_each_pair's_order": {"agree": 17, "disagree": 1, "too_close_to_tell": 3}, "mean_difference": 0.523, "mean_absolute_difference_as_percent_of_the_mean_size": 4.7, "mean_absolute_difference_in_changes_between_members_as_percent_of_their_mean_size": 25.3}, "B2GP-PLYP-D3(BJ) against ωB97M-V": {"on_each_member's_sign": {"agree": 7, "disagree": 0}, "on_each_pair's_order": {"agree": 19, "disagree": 1, "too_close_to_tell": 1}, "mean_difference": 0.0714, "mean_absolute_difference_as_percent_of_the_mean_size": 2.2, "mean_absolute_difference_in_changes_between_members_as_percent_of_their_mean_size": 43.1}, "CCSD(T) against ωB97M-V": {"on_each_member's_sign": {"agree": 7, "disagree": 0}, "on_each_pair's_order": {"agree": 19, "disagree": 0, "too_close_to_tell": 2}, "mean_difference": 0.13, "mean_absolute_difference_as_percent_of_the_mean_size": 1.2, "mean_absolute_difference_in_changes_between_members_as_percent_of_their_mean_size": 11.9}}}, {"quantity": "the threshold at 0 K of dissociative attachment, with the electron on what remains, in eV", "methods_and_checks": ["A threshold is the least energy that an electron has to bring for the parts at rest, with no barrier or resonance calculated, and a negative one means that the step gives out energy. Single points in PySCF, in a triple-zeta basis with diffuse functions (quadruple zeta for CCSD(T)), on ωB97X-D3(BJ) structures, with a shared spin–orbit shift and, unless the value is vertical, zero-point energy. A member may never have been made. Each ion has the lowest form that any start reached. Other isomers weren't searched for, and may lie lower. Thresholds of attachment aren't checked against measurements."], "members": [{"member": "e⁻ + MoCl(CO)2 → Mo(CO)2⁻ + Cl", "note": "The methods disagree on the spin of MoCl(CO)2: the doublet is lower in B2GP-PLYP-D3(BJ), by up to 0.02 eV. The relaxed MoCl(CO)2 is taken as the quartet in every method. ωB97M-V is 0.54 eV from CCSD(T) for this value, so the main value is unsure.", "ωB97M-V": 3.37, "PBE0-D3(BJ)": 3.04, "r²SCAN-D4": 2.93, "B2GP-PLYP-D3(BJ)": 2.82, "CCSD(T)": 2.84}, {"member": "e⁻ + MnCl(CO)2 → Mn(CO)2⁻ + Cl", "note": "The methods disagree on the spin of Mn(CO)2⁻: the quintet is lower in ωB97M-V, by up to 0.03 eV. The relaxed Mn(CO)2⁻ is taken as the triplet in every method. In the reference determinant of B2GP-PLYP-D3(BJ), MnCl(CO)2 is a mixture of spins (⟨S²⟩ is 6.59, against 6.00 for a pure quintet), which makes B2GP-PLYP-D3(BJ) less sure. Its own record has more doubts.", "ωB97M-V": 3.81, "PBE0-D3(BJ)": 3.4, "r²SCAN-D4": 3.12, "B2GP-PLYP-D3(BJ)": 3.6, "CCSD(T)": 3.65}, {"member": "e⁻ + FeCl(CO)2 → Fe(CO)2⁻ + Cl", "note": "The methods disagree on the spin of FeCl(CO)2: the doublet is lower in r²SCAN-D4 and B2GP-PLYP-D3(BJ), by up to 0.22 eV. The relaxed FeCl(CO)2 is taken as the quartet in every method. The methods disagree on the spin of Fe(CO)2⁻: the quartet is lower in r²SCAN-D4, by up to 0.31 eV. The relaxed Fe(CO)2⁻ is taken as the doublet in every method. Its own record has more doubts.", "ωB97M-V": 3.41, "PBE0-D3(BJ)": 3.2, "r²SCAN-D4": 3.15, "B2GP-PLYP-D3(BJ)": 3.29, "CCSD(T)": 3.15}, {"member": "e⁻ + CoCl(CO)2 → Co(CO)2⁻ + Cl", "note": "The methods disagree on the spin of Co(CO)2⁻: the triplet is lower in B2GP-PLYP-D3(BJ), by up to 0.11 eV. The relaxed Co(CO)2⁻ is taken as the singlet in every method. In ωB97M-V, Co(CO)2⁻ is a mixture of spins (⟨S²⟩ is 1.20, against 0.00 for a pure singlet), and no energy is corrected for that.", "ωB97M-V": 3.27, "PBE0-D3(BJ)": 3.04, "r²SCAN-D4": 2.86, "B2GP-PLYP-D3(BJ)": 3.42, "CCSD(T)": 3.04}, {"member": "e⁻ + RhCl(CO)2 → Rh(CO)2⁻ + Cl", "ωB97M-V": 1.86, "PBE0-D3(BJ)": 1.66, "r²SCAN-D4": 1.59, "B2GP-PLYP-D3(BJ)": 1.12, "CCSD(T)": 1.51}, {"member": "e⁻ + IrCl(CO)2 → Ir(CO)2⁻ + Cl", "note": "ωB97M-V is 0.38 eV from CCSD(T) for this value, so the main value is unsure.", "ωB97M-V": 2.16, "PBE0-D3(BJ)": 1.96, "r²SCAN-D4": 1.93, "B2GP-PLYP-D3(BJ)": 1.61, "CCSD(T)": 1.78}, {"member": "e⁻ + PtCl(CO)2 → Pt(CO)2⁻ + Cl", "ωB97M-V": 1.31, "PBE0-D3(BJ)": 1.1, "r²SCAN-D4": 1.12, "B2GP-PLYP-D3(BJ)": 1.04, "CCSD(T)": 1.1}], "agreement": {"margin": 0.05, "all methods": {"on_each_member's_sign": {"agree": 7, "disagree": 0}, "on_each_pair's_order": {"agree": 17, "disagree": 2, "too_close_to_tell": 2}}, "PBE0-D3(BJ) against ωB97M-V": {"on_each_member's_sign": {"agree": 7, "disagree": 0}, "on_each_pair's_order": {"agree": 19, "disagree": 0, "too_close_to_tell": 2}, "mean_difference": -0.256, "mean_absolute_difference_as_percent_of_the_mean_size": 9.3, "mean_absolute_difference_in_changes_between_members_as_percent_of_their_mean_size": 7.7}, "r²SCAN-D4 against ωB97M-V": {"on_each_member's_sign": {"agree": 7, "disagree": 0}, "on_each_pair's_order": {"agree": 19, "disagree": 0, "too_close_to_tell": 2}, "mean_difference": -0.356, "mean_absolute_difference_as_percent_of_the_mean_size": 13.0, "mean_absolute_difference_in_changes_between_members_as_percent_of_their_mean_size": 17.5}, "B2GP-PLYP-D3(BJ) against ωB97M-V": {"on_each_member's_sign": {"agree": 7, "disagree": 0}, "on_each_pair's_order": {"agree": 18, "disagree": 2, "too_close_to_tell": 1}, "mean_difference": -0.327, "mean_absolute_difference_as_percent_of_the_mean_size": 13.5, "mean_absolute_difference_in_changes_between_members_as_percent_of_their_mean_size": 32.8}, "CCSD(T) against ωB97M-V": {"on_each_member's_sign": {"agree": 7, "disagree": 0}, "on_each_pair's_order": {"agree": 19, "disagree": 1, "too_close_to_tell": 1}, "mean_difference": -0.303, "mean_absolute_difference_as_percent_of_the_mean_size": 11.0, "mean_absolute_difference_in_changes_between_members_as_percent_of_their_mean_size": 13.3}}}]}